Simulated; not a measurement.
{"formula": "Ca3Ni8Au", "space_group": "R3m", "property": "relaxed structure and formation energy", "method": {"name": "r²SCAN", "program": "dft", "known_error": "On magnetic metals in our tests, it missed measured formation enthalpies by 0.08 eV per atom and volumes by 2% on average. Its competing phases and elements may have used any of our builds. Put on one zero, their energies agreed within 0.13 meV per atom in nine of ten, but about one magnetic run in fifty ended in another state."}, "notes": ["A learned potential took the relaxation's first steps, and DFT finished it. No distortion of lower symmetry was looked for, except any that an order of spins or orbitals brings, so the crystal may be unstable against one.", "The values with spin–orbit coupling rest on a further run, with no atom moved and the spins started along c. All the others leave it out.", "The hull is built from a list of measured and predicted phases of these elements, in the same method. Most of those were relaxed by a learned potential and then loosely by DFT, which in a few left the potential's cell as it was.", "In our tests the cohesive energies of 22 transition metals missed by 0.4 eV per atom on average, and a compound carries its elements' errors in proportion.", "The states at the Fermi level are averaged over about 0.1 eV.", "A label such as Ca1 counts that element's sites, in the structure's order.", "The formation energy is relative to fcc Ca, ferromagnetic fcc Ni and fcc Au.", "Our list of phases has no other structure of this formula, so none was compared."], "caution": "Some of these results are doubtful; see the notes after them.", "structure": {"cell": {"a": 4.955, "c": 24.382}, "sites": [["Ca", "3a", 0, 0, 0], ["Ca", "3a", 0, 0, 0.1282], ["Ca", "3a", 0, 0, 0.5089], ["Ni", "3a", 0, 0, 0.316], ["Ni", "3a", 0, 0, 0.8163], ["Ni", "9b", 0.1686, 0.8314, 0.3977], ["Ni", "9b", 0.166, 0.834, 0.9011], ["Au", "3a", 0, 0, 0.6306]], "relaxed_in": "r²SCAN", "before_relaxation": {"source": "a guess, made by putting other elements into a known structure and scaling its cell", "space_group": "R3m", "cell": {"a": 5.005, "c": 24.47}, "sites": [["Ca", "3a", 0, 0, 0], ["Ca", "3a", 0, 0, 0.1293], ["Ca", "3a", 0, 0, 0.5121], ["Ni", "3a", 0, 0, 0.3172], ["Ni", "3a", 0, 0, 0.8173], ["Ni", "9b", 0.1671, 0.8329, 0.4005], ["Ni", "9b", 0.1668, 0.8332, 0.9007], ["Au", "3a", 0, 0, 0.6326]]}}, "values": {"formation_energy_eV_per_atom": -0.119, "energy_above_hull_meV_per_atom": 102, "cohesive_energy_eV_per_atom": 4.03, "band_gap_eV": 0.0, "states_at_fermi_level_per_eV_per_atom": 0.71, "unenhanced_sommerfeld_coefficient_mJ_per_K2_per_mol_of_atoms": 1.66, "density_g_per_cm3": 7.56, "volume_Å3_per_atom": 14.4, "magnetic_order": "ferromagnetic", "kind_of_order_is_decided_in_this_method": false, "net_moment_μB_per_formula_unit": 2.72, "formation_energy_with_spin_orbit_eV_per_atom": -0.121, "band_gap_with_spin_orbit_eV": 0.0, "states_at_fermi_level_with_spin_orbit_per_eV_per_atom": 0.73, "dimensions_of_bonding": 3, "is_polar": true, "nearest_neighbours_Å": {"Ni–Ni": 2.45, "Ca–Ni": 2.8, "Ni–Au": 2.83}, "neighbours": {"Ca1": "12 Ni (3 at 2.80, 3 at 2.89 and 6 at 2.93 Å), 3 Au at 2.99 Å and 1 Ca at 3.13 Å", "Ca2": "12 Ni (3 at 2.91, 6 at 2.93 and 3 at 2.96 Å) and 4 Ca (3 at 3.09 and 1 at 3.13 Å)", "Ca3": "12 Ni (6 at 2.86, 3 at 2.93 and 3 at 3.07 Å), 1 Au at 2.97 Å and 3 Ca at 3.09 Å", "Ni1": "6 Ni (3 at 2.45 and 3 at 2.46 Å), 3 Ca at 2.89 Å and 3 Au at 2.90 Å [icosahedron]", "Ni2": "6 Ni at 2.51 Å and 6 Ca (3 at 2.91 and 3 at 2.93 Å) [icosahedron]", "Ni3": "6 Ni (2 at 2.45, 1 at 2.46 and 3 at 2.51 Å), 1 Au at 2.83 Å and 5 Ca (4 at 2.93 and 1 at 3.07 Å) [icosahedron]", "Ni4": "6 Ni at 2.45 to 2.51 Å, 4 Ca (1 at 2.80, 2 at 2.86 and 1 at 2.96 Å) and 2 Au at 2.91 Å [icosahedron]", "Au": "12 Ni (3 at 2.83, 3 at 2.90 and 6 at 2.91 Å) and 4 Ca (1 at 2.97 and 3 at 2.99 Å)"}, "lowest_mixture_of_other_formulas": [{"formula": "Ca2Ni7", "space_group": "R-3m", "share_of_atoms": 0.75, "formation_energy_eV_per_atom": -0.105, "structure_is_from": "the Materials Project"}, {"formula": "CaAu", "space_group": "P2_1/m", "share_of_atoms": 0.167, "formation_energy_eV_per_atom": -0.853, "structure_is_by_analogy": true}, {"formula": "Ni", "share_of_atoms": 0.083}], "energy_above_that_mixture_meV_per_atom": 102}, "notes_on_the_results": {"notes": ["The magnetic order is undecided, since the lowest states are too close to rank with confidence. DFT often gives a metal weak moments that the real one lacks, so this one's may not be real."]}, "run_times": {"relaxation_and_ground_state": ["The learned potential PET-OMat, first guess at the structure, which DFT may not use (12 atoms): 10 s on 4 vCPUs (AMD EPYC).", "r²SCAN single point, 8 runs (12 atoms): from 11 s (196 k-points, light settings) to 35 s (196 k-points, spin-polarised, light settings) on 4 vCPUs (AMD EPYC), summing to 3.1 min.", "r²SCAN single point, 36 runs (spin-polarised): from 12 s (12 atoms, 500 k-points) to 53 s (24 atoms, 256 k-points) on 16 vCPUs, summing to 13 min.", "r²SCAN relaxation (12 atoms, 256 k-points, spin-polarised, 5 steps): 19 s on 16 vCPUs (AMD EPYC).", "r²SCAN single point, 2 runs (12 atoms, 196 k-points, spin-polarised, light settings): 1.9 to 2.3 min each on 4 vCPUs (AMD EPYC).", "r²SCAN single point, 8 runs (12 atoms, 196 k-points, spin-polarised, light settings): 85 s to 4.8 min each on 16 vCPUs, summing to 22 min.", "r²SCAN single point with band energies (12 atoms, 512 k-points, bands at 150 k-points, spin-polarised): 33 s on 16 vCPUs (AMD EPYC).", "r²SCAN single point with density of states (12 atoms, 108 k-points, 864-point k-mesh for the density of states, spin-polarised): 13 s on 16 vCPUs (AMD EPYC).", "r²SCAN+SOC single point with density of states (12 atoms, 108 k-points, 864-point k-mesh for the density of states): 57 s on 16 vCPUs (AMD EPYC).", "Together these used 10 vCPU-hours."]}}